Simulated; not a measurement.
{"material": "amorphous SiO₂/largely crystalline HfO₂ with an oxide layer of 75% Sr and 25% Eu", "family": "dipole layers between amorphous silica and largely crystalline hafnia", "design": {"dopant": "Eu", "codopant": "Sr", "share": 75}, "added_cations_1e14_per_cm2": {"Eu": 1.81, "Sr": 5.44}, "method": "Learned potentials made this structure. NEP89 quenched the two films, and PET-MAD relaxed them, and then, with every mass set to 25 u, melted the middle of the stack at 5000 K, held it at 3200 K for 4.5 ps, cooled it to 1400 K in 9 ps and then to 100 K, and relaxed it. r²SCAN in VASP at 420 eV (PAW, Γ point, dipole correction) then relaxed it for up to 12 steps, towards 0.12 eV/Å. Atoms tagged 0 stayed where the potentials put them, and those tagged 2 moved as one body. A threshold shift is the vacuum step of a blank, which is the same stack with a layer of HfO₂, less this stack's. The learned potential is poor for open 4f shells, so it melted Y in place of Eu, and only the DFT relaxation tells the two apart. There Eu is trivalent, with its 4f electrons held in the core, so their levels are left out of the gap. Our DFT code has no PAW file of Eu, Gd or Yb with 4f in the core, so VASP calculated these cells. The undoped ones are our DFT code's.", "check_against_measurements": "This method missed its check: for six elements, differences between mean shifts were 0.32 V off, where 0.25 was allowed and predicting no change gives 0.44. That supports a large change's direction, and not its size. The other quantities are unchecked. No measured shift was compared for Eu. Measured with Sr alone, in other stacks: the most negative of five caps of unknown dose (Kirsch et al., Applied Physics Letters, 2008), whose shifts were 0.25 to 0.6 V in size (Sivasubramani et al., VLSI Symposium 2007).", "limits": "There is no silicon channel, gate metal or fixed charge, and the layer was put at the interface by hand. The potentials have no explicit long-range electrostatics. PET-MAD's energies favour large dipoles more than r²SCAN's do, so it probably exaggerates differences between layers. The slab's free faces can set its gap. The melt's height is fixed by an assumed volume for each oxide, which the added thickness mostly repeats.", "note": "This is one small glass. Its step scatters from glass to glass by 0.6 to 1.2 V, depending on the layer, so only the mean of many is a prediction. A state's shares are of its weight inside VASP's PAW spheres, and another division would give other shares.", "zero_of_the_shifts": "The blank only adds HfO₂ to HfO₂, which should shift nothing, yet its vacuum step lies 0.26 ± 0.05 V from that of the stack with no layer, for an unknown cause. So the zero of these shifts is unsure by about that much, and those from the blank were mostly more negative than the measured ones.", "threshold_shift_of_all_cells_V": {"mean": -1.008, "standard_error": 0.083, "cells": 128, "mean_from_the_stack_with_no_layer": -0.743}, "r2SCAN": {"vacuum_step_hafnia_less_silica_eV": -1.41, "slab_gap_eV": 3.041, "highest_filled_state_shares": {"Si": 0.01, "O": 0.97, "Hf": 0.0, "Sr": 0.02, "Eu": 0.0}, "lowest_empty_state_shares": {"Si": 0.0, "O": 0.13, "Hf": 0.8, "Sr": 0.0, "Eu": 0.06}, "threshold_shift_V": -0.134, "largest_force_left_eV_per_angstrom": 0.856, "dopants": {"Eu": {"effective_coordination_number": 6.2, "oxygen_bond_angstrom": 2.37, "share_of_its_oxygens_on_Si": 0.43, "share_of_its_oxygens_on_Hf": 0.71}, "Sr": {"effective_coordination_number": 5.37, "oxygen_bond_angstrom": 2.539, "share_of_its_oxygens_on_Si": 0.62, "share_of_its_oxygens_on_Hf": 0.38}}, "Si_O_Si_bridges": 40, "oxygens_on_one_Si": 16, "O_O_bonds": 0}, "structure_from_the_learned_potentials": {"cell_angstrom": [10.5, 10.5, 29.0], "elements": "Si O Si Si Si O O O O Si O O Si O O O O O Si O O Si O O Si Si O Si O Si O O O O Si O O Si O Si O O O Si Si O Si Si Si O Si O O O Si O O O O O O O O Si O O O O O Si O O Hf O Hf O O O O O O Hf O O O Hf Hf O Hf O O Hf Hf Hf O O Hf O Hf O O Hf Hf Hf O Hf O O O Hf O O Hf Hf Hf O O O O O O Hf O O Hf O O O O O O O O O O Hf O O Hf Hf O O O O Sr Sr O Eu O Sr Sr Eu Sr O O O O O O Sr O", "tags": "00001001110001000001110011011001110110111000011011000011100110111100100022121212221221212222211121112112212222112212212112211122222111111211111111111111111111111", "positions_angstrom": [[8.664, 9.329, 6.282], [10.185, 8.838, 6.221], [7.684, 6.596, 6.135], [7.259, 2.282, 8.56], [8.709, 5.646, 13.374], [2.057, 10.131, 6.203], [5.978, 1.662, 7.767], [1.982, 6.033, 11.466], [10.477, 8.731, 15.791], [2.805, 2.376, 9.126], [9.453, 3.037, 5.288], [3.985, 9.291, 7.678], [4.941, 5.082, 6.308], [10.059, 10.02, 9.867], [10.035, 4.465, 7.537], [1.264, 8.725, 8.266], [8.048, 9.364, 7.802], [1.68, 3.224, 8.334], [7.469, 8.053, 8.601], [3.77, 5.944, 14.737], [3.605, 7.35, 9.793], [0.128, 7.252, 15.141], [6.226, 5.941, 5.792], [8.746, 0.332, 5.671], [5.248, 4.449, 9.33], [2.647, 7.467, 11.117], [8.416, 2.32, 7.445], [9.18, 0.666, 10.607], [4.134, 3.246, 9.42], [5.539, 1.998, 6.221], [4.389, 0.881, 5.951], [9.911, 5.418, 12.264], [10.275, 7.221, 9.8], [7.985, 1.43, 9.749], [3.386, 0.126, 6.992], [1.673, 1.118, 13.016], [0.341, 4.643, 9.985], [2.026, 5.938, 6.155], [8.428, 0.125, 11.919], [3.048, 7.282, 14.186], [6.78, 3.736, 9.108], [6.88, 1.986, 5.298], [7.811, 8.13, 5.533], [4.512, 8.522, 8.979], [0.859, 4.606, 8.451], [2.324, 1.827, 10.595], [1.2, 2.037, 11.802], [1.22, 8.806, 6.645], [0.786, 4.975, 11.523], [5.427, 5.257, 10.683], [9.922, 4.499, 5.908], [8.8, 5.603, 5.512], [1.813, 5.718, 7.756], [5.887, 7.891, 8.46], [4.765, 2.23, 16.872], [1.315, 3.623, 12.22], [7.363, 5.995, 12.604], [4.932, 5.23, 7.911], [3.539, 5.602, 5.689], [1.649, 8.722, 10.889], [10.236, 1.82, 11.129], [0.9, 5.006, 5.392], [4.804, 9.502, 10.231], [0.444, 8.629, 9.684], [7.756, 7.924, 10.14], [9.214, 6.918, 14.346], [4.967, 3.49, 5.997], [1.839, 7.519, 5.902], [8.432, 4.415, 14.367], [8.409, 1.913, 5.874], [7.998, 6.759, 7.749], [3.024, 1.074, 8.236], [6.256, 5.182, 22.186], [7.368, 3.432, 21.896], [1.986, 10.359, 19.545], [10.089, 10.429, 21.698], [6.005, 9.534, 13.376], [7.698, 1.682, 23.71], [1.279, 5.55, 20.105], [4.889, 1.679, 23.662], [10.088, 3.424, 21.694], [3.592, 10.429, 23.285], [0.132, 0.358, 18.789], [2.12, 10.428, 21.893], [7.369, 10.434, 21.896], [2.994, 6.899, 19.969], [1.004, 1.679, 22.175], [4.737, 6.773, 17.977], [1.006, 8.679, 22.178], [2.447, 8.68, 23.708], [2.447, 1.682, 23.701], [8.844, 3.429, 23.283], [1.006, 5.178, 22.176], [10.5, 2.519, 18.586], [4.681, 3.277, 18.26], [6.065, 1.373, 17.516], [6.257, 8.683, 22.184], [9.68, 7.51, 18.569], [6.52, 6.956, 18.837], [6.702, 5.147, 19.717], [4.84, 10.432, 21.702], [0.418, 6.006, 18.415], [8.128, 1.489, 16.805], [8.843, 10.431, 23.285], [7.7, 5.18, 23.712], [3.119, 3.173, 19.747], [10.141, 1.68, 23.654], [4.89, 5.18, 23.661], [2.118, 6.929, 21.894], [6.253, 1.682, 22.185], [7.365, 3.48, 17.095], [10.124, 1.95, 16.678], [3.592, 6.928, 23.286], [3.59, 3.429, 23.285], [10.133, 9.228, 17.76], [10.087, 6.928, 21.694], [4.89, 8.679, 23.658], [7.374, 6.831, 17.089], [2.447, 5.179, 23.707], [9.741, 4.435, 18.236], [3.652, 1.087, 19.44], [8.846, 6.929, 23.286], [7.7, 8.685, 23.712], [6.19, 1.599, 20.088], [6.82, 3.193, 19.044], [2.299, 6.817, 17.93], [4.839, 6.929, 21.701], [10.142, 5.177, 23.651], [4.839, 3.429, 21.703], [2.119, 3.431, 21.89], [10.142, 8.674, 23.654], [7.634, 0.89, 14.99], [6.364, 8.673, 19.938], [1.335, 8.529, 20.105], [8.385, 10.038, 17.323], [5.337, 10.383, 19.282], [3.734, 5.095, 19.82], [7.368, 6.933, 21.901], [3.558, 8.513, 17.271], [6.976, 0.669, 13.134], [1.39, 1.94, 20.071], [1.879, 9.618, 17.551], [8.55, 2.14, 18.911], [1.96, 3.665, 18.142], [8.468, 5.645, 10.074], [1.578, 0.684, 15.436], [5.615, 1.934, 12.62], [8.556, 5.113, 16.406], [3.566, 1.254, 16.533], [3.83, 0.22, 11.969], [6.927, 8.887, 15.659], [3.675, 4.989, 17.006], [5.982, 7.743, 11.636], [0.185, 6.074, 16.269], [5.32, 9.384, 17.449], [3.462, 7.737, 12.589], [3.41, 8.497, 15.229], [3.691, 8.931, 19.402], [4.814, 3.453, 15.783], [5.442, 4.259, 13.254], [1.407, 7.159, 14.156]]}, "structure_after_r2SCAN": {"cell_angstrom": [10.5, 10.5, 29.0], "elements": "Si O Si Si Si O O O O Si O O Si O O O O O Si O O Si O O Si Si O Si O Si O O O O Si O O Si O Si O O O Si Si O Si Si Si O Si O O O Si O O O O O O O O Si O O O O O Si O O Hf O Hf O O O O O O Hf O O O Hf Hf O Hf O O Hf Hf Hf O O Hf O Hf O O Hf Hf Hf O Hf O O O Hf O O Hf Hf Hf O O O O O O Hf O O Hf O O O O O O O O O O Hf O O Hf Hf O O O O Sr Sr O Eu O Sr Sr Eu Sr O O O O O O Sr O", "tags": "00001001110001000001110011011001110110111000011011000011100110111100100022121212221221212222211121112112212222112212212112211122222111111211111111111111111111111", "positions_angstrom": [[8.664, 9.329, 6.282], [10.185, 8.838, 6.221], [7.684, 6.596, 6.135], [7.259, 2.282, 8.56], [8.81, 5.685, 13.273], [2.057, 10.131, 6.203], [5.978, 1.662, 7.767], [2.071, 5.976, 11.387], [10.193, 9.092, 15.536], [2.807, 2.376, 9.127], [9.453, 3.037, 5.288], [3.985, 9.291, 7.678], [4.941, 5.082, 6.308], [10.062, 10.001, 9.776], [10.035, 4.465, 7.537], [1.264, 8.725, 8.266], [8.048, 9.364, 7.802], [1.68, 3.224, 8.334], [7.469, 8.053, 8.601], [3.594, 5.734, 14.37], [3.567, 7.334, 9.672], [0.126, 7.592, 15.057], [6.226, 5.941, 5.792], [8.746, 0.332, 5.671], [5.246, 4.454, 9.314], [2.649, 7.446, 11.006], [8.416, 2.32, 7.445], [9.196, 0.628, 10.535], [4.13, 3.259, 9.412], [5.539, 1.998, 6.221], [4.389, 0.881, 5.951], [9.981, 5.604, 12.135], [10.258, 7.177, 9.697], [7.978, 1.421, 9.737], [3.386, 0.126, 6.992], [1.628, 1.132, 12.992], [0.331, 4.626, 9.966], [2.026, 5.938, 6.155], [8.456, 0.013, 11.812], [3.09, 7.222, 13.989], [6.774, 3.735, 9.102], [6.88, 1.986, 5.298], [7.811, 8.13, 5.533], [4.512, 8.522, 8.979], [0.859, 4.606, 8.451], [2.333, 1.847, 10.599], [1.173, 2.04, 11.767], [1.22, 8.806, 6.645], [0.816, 4.994, 11.47], [5.428, 5.293, 10.648], [9.922, 4.499, 5.908], [8.8, 5.603, 5.512], [1.813, 5.718, 7.756], [5.887, 7.891, 8.46], [4.931, 2.188, 16.346], [1.235, 3.625, 12.207], [7.411, 6.012, 12.594], [4.932, 5.23, 7.911], [3.539, 5.602, 5.689], [1.592, 8.663, 10.858], [10.228, 1.795, 11.062], [0.9, 5.006, 5.392], [4.76, 9.476, 10.26], [0.416, 8.597, 9.646], [7.778, 7.925, 10.134], [9.322, 6.922, 14.29], [4.967, 3.49, 5.997], [1.839, 7.519, 5.902], [8.792, 4.341, 14.153], [8.409, 1.913, 5.874], [7.998, 6.759, 7.749], [3.024, 1.074, 8.236], [6.552, 5.151, 21.605], [7.663, 3.401, 21.315], [2.08, 10.38, 18.923], [10.384, 10.399, 21.117], [6.054, 9.662, 13.28], [7.994, 1.652, 23.129], [1.688, 5.471, 19.626], [5.185, 1.648, 23.081], [10.384, 3.394, 21.113], [3.887, 10.398, 22.704], [0.388, 0.666, 17.866], [2.415, 10.398, 21.312], [7.665, 10.403, 21.315], [3.532, 6.667, 19.444], [1.3, 1.648, 21.594], [5.018, 6.848, 17.86], [1.302, 8.648, 21.597], [2.743, 8.649, 23.127], [2.742, 1.651, 23.12], [9.139, 3.398, 22.702], [1.301, 5.147, 21.595], [10.577, 2.868, 18.329], [4.86, 3.162, 17.775], [6.234, 1.351, 16.906], [6.552, 8.652, 21.603], [9.123, 7.716, 18.439], [7.024, 7.031, 18.461], [6.946, 5.231, 19.378], [5.136, 10.401, 21.121], [0.435, 6.601, 18.556], [8.213, 1.706, 16.493], [9.139, 10.401, 22.704], [7.996, 5.149, 23.131], [3.289, 3.053, 19.189], [10.437, 1.649, 23.073], [5.186, 5.15, 23.08], [2.414, 6.898, 21.313], [6.549, 1.652, 21.604], [7.427, 3.63, 16.847], [10.027, 2.726, 16.379], [3.888, 6.897, 22.705], [3.885, 3.398, 22.704], [10.006, 9.357, 17.548], [10.382, 6.897, 21.113], [5.185, 8.648, 23.077], [7.428, 6.748, 16.582], [2.742, 5.148, 23.126], [10.02, 4.852, 18.262], [3.767, 1.042, 18.915], [9.141, 6.899, 22.705], [7.995, 8.655, 23.13], [6.354, 1.566, 19.56], [6.892, 3.308, 18.722], [2.524, 6.837, 17.681], [5.134, 6.899, 21.12], [10.437, 5.146, 23.07], [5.134, 3.399, 21.122], [2.414, 3.4, 21.308], [10.437, 8.644, 23.073], [7.945, 1.021, 14.678], [6.556, 8.718, 19.496], [1.036, 8.585, 19.356], [8.393, 10.286, 17.186], [5.468, 10.357, 18.882], [4.109, 4.877, 19.251], [7.664, 6.902, 21.32], [3.734, 8.476, 16.979], [7.046, 0.764, 12.948], [1.518, 1.876, 19.575], [2.043, 9.553, 17.071], [8.678, 2.349, 18.646], [2.16, 3.488, 17.63], [8.454, 5.622, 10.045], [1.422, 1.124, 15.445], [5.639, 1.966, 12.429], [8.948, 5.101, 16.194], [3.714, 1.244, 15.983], [3.835, 0.208, 12.094], [7.097, 8.973, 15.401], [3.818, 4.963, 16.623], [6.024, 7.787, 11.647], [0.245, 6.729, 16.442], [5.456, 9.415, 17.122], [3.486, 7.741, 12.436], [3.85, 8.252, 15.01], [3.735, 8.962, 19.094], [4.991, 3.457, 15.318], [5.371, 4.277, 13.013], [1.444, 7.466, 14.133]]}, "run_times": ["melt and quench of 2 cells with the learned potential PET-MAD, 64 runs (161 atoms): 1,931 to 5,747 s each on 4 vCPUs (AMD EPYC, Intel Xeon).", "r²SCAN relaxation in VASP, 128 runs (161 atoms): 1,063 to 5,224 s each on 16 vCPUs (AMD EPYC, Intel Xeon).", "HSE06 single point in VASP, 4 runs (161 atoms): 1,303 to 2,457 s each on 16 vCPUs (AMD EPYC, Intel Xeon)."]}